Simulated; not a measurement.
{"formula": "CdAlRhO4", "space_group": "P4_122", "property": "effective masses", "method": {"name": "r²SCAN without spin–orbit coupling or phonons, as the bare bands' conductivity masses, averaged over each edge's carriers at 300 K", "program": "The DFT code and BoltzTraP2 26.3.1"}, "notes": ["A carrier's mass is the harmonic mean over directions.", "The distance to the next band is the least at one k-point, among the states within 0.1 eV of the edge.", "Coordinates of k are in the reciprocal axes of the conventional cell.", "The remaining notes are on the crystal's structure and ground state.", "The gap of an oxide of Zn, Cd, In or tetravalent Sn in r²SCAN is often half the real one."], "caution": "Some of these results are doubtful; see the notes after them.", "values": {"electron_mass_mₑ": 0.44, "electron_masses_by_direction_mₑ": {"in the ab plane": 0.46, "along c": 0.41}, "electron_density_of_states_mass_mₑ": 0.43, "effective_density_of_conduction_states_at_300_K_per_cm3": 7e+18, "conduction_bottom_at": "Γ", "distance_to_the_next_conduction_band_eV": 0.25, "hole_mass_mₑ": 13, "hole_masses_by_direction_mₑ": {"in the ab plane": 16, "along c": 9.2}, "hole_density_of_states_mass_mₑ": 13, "effective_density_of_valence_states_at_300_K_per_cm3": 1.2e+21, "valence_top_at": "M", "distance_to_the_next_valence_band_eV": 0.0}, "structure": {"cell": {"a": 6.059, "c": 8.548}, "sites": [["Cd", "4c", 0.2623, 0.2623, 0.375], ["Al", "4a", 0, 0.2315, 0], ["Rh", "4b", 0.5, 0.2311, 0], ["O", "8d", 0.0202, 0.2322, 0.775], ["O", "8d", 0.2341, 0.4427, 0.9871]], "relaxed_in": "r²SCAN", "starting_structure": "a calculated one from the Open Quantum Materials Database"}, "ground_state": {"method": "r²SCAN", "program": "dft", "energy_above_hull_meV_per_atom": 0, "magnetic_order": "none"}, "notes_on_the_results": {"notes": ["HSE06 puts the valence top near k = (0.25, 0.25, 0.5), so the holes' masses may differ from these.", "The gap of these bands, 1.98 eV, is well under HSE06's with spin–orbit coupling, 3.40, but HSE06 can overstate the gaps of such compounds, so either may be the nearer."], "on_the_method": {"known_error": "We have no test on bands as narrow as its holes', whose masses depend strongly on the functional, and whose real carriers often hop as small polarons."}}, "run_times": {"this_property": ["r²SCAN single point with band energies, 5 runs (28 atoms, 36 k-points): from 11 s (bands at 30 k-points) to 1.8 min (bands at 320 k-points) on 16 vCPUs, summing to 4.6 min.", "BoltzTraP2, band interpolation and Boltzmann transport (28 atoms, 14 bands, 321 irreducible k-points): 6 s on 4 vCPUs (AMD EPYC).", "Together these used 73 vCPU-minutes."]}}